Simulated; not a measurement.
{"formula": "BaSi4O9", "space_group": "P-6c2", "property": "surface energy and band edges", "of": {"face": "(1 0 -1 1)", "terminations": ["O, with 2 O at 1.08 Å, half a plane of Si2O2 at 1.34 Å, 2 Si at 1.91 Å, O at 2.42 Å, O at 2.50 Å, BaO (out of BaO2) at 2.71 Å and O at 3.23 Å beneath it as cut", "O (out of BaO2), with half a plane of Si2O2 at 1.38 Å, O at 1.93 Å, BaO2 at 2.44 Å, O at 2.66 Å and 2 Si at 3.25 Å beneath it as cut"]}, "method": {"name": "r²SCAN on a slab", "program": "dft"}, "notes": ["The cut isn't flat, but goes round some atoms.", "The cut breaks 14.0 Ba–O (2.77 to 3.28 Å) and 7.0 Si–O (1.78 Å) bonds per nm², for the two new faces together.", "The slab's two sides differ, so its energy and stress are their means, and any pair of numbers is in the order of the terminations.", "The slab is bare and stoichiometric. A learned potential (PET-OMat) chose its cut.", "The remaining notes are on the crystal's structure and ground state.", "The gap in r²SCAN is typically 20 to 30% too narrow, by our tests."], "caution": "Some of these results are doubtful; see the notes after them.", "values": {"mean_surface_energy_J_per_m2": null, "ionisation_energy_eV": null, "electron_affinity_eV": null}, "structure": {"cell": {"a": 6.511, "c": 9.376}, "sites": [["Ba", "2a", 0, 0, 0], ["Si", "2c", "1/3", "2/3", 0], ["Si", "6k", 0.4544, 0.0328, 0.25], ["O", "6k", 0.4024, 0.2567, 0.25], ["O", "12l", 0.1103, 0.4395, 0.107]], "relaxed_in": "r²SCAN", "starting_structure": "a calculated one from the Materials Project", "slab": {"atoms": 140, "thickness_A": 24.2, "surface_cell": {"a": 6.51, "b": 11.42, "gamma": 73.4}}}, "ground_state": {"method": "r²SCAN", "program": "dft", "energy_above_hull_meV_per_atom": 9, "magnetic_order": "none"}, "notes_on_the_results": {"notes": ["As cut, the slab has an electric field inside, from a polar cut or from charge that passes between its sides, and it wasn't relaxed. Another termination of this face needn't have one. Such a field tilts a slab's levels, and makes its energy depend on its thickness. So its figures are unreliable, and none is given as a value."], "on_the_method": {"known_error": "None applies, since it gives no value."}}, "run_times": {"this_property": ["The learned potential PET-OMat, first guess at the structure, which DFT may not use (28 atoms): 9 s on 4 vCPUs (Intel Xeon).", "The learned potential PET-OMat, screening and relaxations of candidate slabs, 6 runs: from 2.4 min (at most 128 atoms, 1 face) to 15 min (at most 128 atoms, 9 faces) on 16 vCPUs, summing to 36 min.", "r²SCAN relaxation in a fixed cell, 2 runs (4 k-points, cell with vacuum): 13 min (112 atoms, 7 steps) and 83 min (168 atoms, 13 steps) on 16 vCPUs.", "r²SCAN single point, 14 runs: from 14 s (56 atoms, 24 k-points) to 16 min (140 atoms, 36 k-points, cell with vacuum) on 16 vCPUs, summing to 51 min.", "r²SCAN single point, 4 runs (28 atoms): from 18 s (36 k-points) to 41 s (56 k-points) on 4 vCPUs, summing to 2.0 min.", "r²SCAN single point, 4 runs (cell with vacuum): from 5.7 min (140 atoms, 8 k-points) to 16 min (168 atoms, 45 k-points) on 32 vCPUs, summing to 49 min.", "r²SCAN single point with band energies (168 atoms, 4 k-points, bands at 12 k-points, cell with vacuum): 20 min on 16 vCPUs (AMD EPYC).", "r²SCAN single point with band energies, 2 runs (28 atoms, bands at 1 k-point): 15 s (18 k-points) and 20 s (48 k-points) on 4 vCPUs (Intel Xeon).", "HSE06 single point with band energies (28 atoms, 18 k-points, bands at 1 k-point): 50 s on 16 vCPUs (AMD EPYC).", "HSE06 single point (112 atoms, 4 k-points, cell with vacuum): 44 min on 32 vCPUs (AMD EPYC).", "Together these used 104 vCPU-hours.", "These runs were for 6 cuts of its faces together."]}}